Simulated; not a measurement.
{"formula": "K3Ba2US6", "space_group": "C2/m", "property": "band gap", "method": {"name": "HSE06, without phonons or spin–orbit coupling", "program": "dft", "known_error": "We have no test on such magnets, and in our tests on four magnetic dioxides of actinides HSE06 missed the measured gap by 0.3 eV on average."}, "notes": ["Whether the gap is direct is judged in the zone of the magnetic cell, which is twice as large as the crystal's primitive cell and folds its bands.", "Spin–orbit coupling, which is left out, splits a partly filled f shell, and may change this gap markedly.", "The remaining notes are on the crystal's structure and ground state.", "A partly filled 5f shell has several states in r²SCAN, and a calculation can end in one that is up to 0.1 eV per atom above the lowest, with another gap and another ranking of the magnetic orders.", "The ground state's moments on uranium are the spins alone, without the orbital moments that spin–orbit coupling brings. The real moments on uranium, and their order, may be quite different, or they may vanish.", "r²SCAN puts the filled 5f levels of uranium too high and the empty ones too low, so the real gap may be much wider than r²SCAN's.", "r²SCAN+rVV10 can choose the wrong magnetic order, or give one to a crystal that really has none."], "caution": "The crystal's structure or ground state is in some doubt; see the notes after the results.", "values": {"band_gap_eV": 2.8, "gap_type": "direct", "least_direct_gap_eV": 2.8, "band_gap_with_spin_orbit_eV": null}, "structure": {"cell": {"a": 7.605, "b": 13.149, "c": 7.623, "beta": 109.74}, "sites": [["K", "2a", 0, 0, 0], ["K", "4g", 0, 0.3306, 0], ["Ba", "4h", 0, 0.1663, 0.5], ["U", "2d", 0, 0.5, 0.5], ["S", "4i", 0.2856, 0, 0.7104], ["S", "8j", 0.2152, 0.3561, 0.714]], "relaxed_in": "r²SCAN+rVV10", "starting_structure": "a calculated one from the Alexandria database"}, "ground_state": {"method": "r²SCAN+rVV10", "program": "dft", "energy_above_hull_meV_per_atom": 0, "band_gap_eV": 1.47, "band_gap_with_spin_orbit_eV": 1.24, "magnetic_order": "antiferromagnetic", "kind_of_order_is_decided_in_this_method": false}, "notes_on_the_results": {"notes": ["HSE06 with spin–orbit coupling isn't set up here for magnets. The change that the coupling makes in r²SCAN+rVV10 would leave a gap of 2.57 eV, but what it does to this partly filled shell there needn't hold in HSE06.", "The remaining notes are on the crystal's structure and ground state.", "The magnetic order is undecided, since the lowest states are too close to rank with confidence. The spins lie 7.6 Å or more apart and hardly couple, so they would be paramagnetic at all but the lowest temperatures."]}, "run_times": {"this_property": ["HSE06 single point with band energies, 2 runs (24 atoms, 12 k-points, bands at 3 k-points, spin-polarised): 5.8 to 6.2 min each on 32 vCPUs (Intel Xeon).", "PBEsol+U single point, 2 runs (24 atoms, 4 k-points, spin-polarised): 24 to 44 s each on 4 vCPUs (Intel Xeon).", "PBEsol+U search for the lowest filling of the orbitals (24 atoms, 4 k-points, spin-polarised, light settings): 39 s on 4 vCPUs (Intel Xeon).", "Together these used 6.5 vCPU-hours."]}}